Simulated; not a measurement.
{"formula": "U2ZrS5", "space_group": "Pnma", "property": "Bader charges", "method": {"name": "r²SCAN, with Bader's analysis of the density", "program": "our DFT code", "known_error": "In our tests on over 100 crystals, our DFT code's and VASP's mean charges of an element differed by 0.01 e in the median, and by about 0.3 e at most, in perchlorates, where our DFT code's match a calculation with all the electrons."}, "notes": ["Sites are numbered by element in the order of the structure's list, and are given only where an element's atoms differ by 0.05 e or more.", "A Bader charge is not an oxidation state: in a salt it's usually smaller, and in an alloy it also counts how the atoms share the space.", "Our own script averages the atoms' charges, and gives any maximum of the density on a bond between two like atoms of a non-metal or metalloid to those atoms.", "Electrons between the atoms, as in an electride, count as an atom's unless the density has a maximum there.", "The values leave out spin–orbit coupling.", "The remaining notes are on the crystal's structure and ground state.", "A partly filled 5f shell has several states in r²SCAN, and a calculation can end in one that is up to 0.1 eV per atom above the lowest, with another gap and another ranking of the magnetic orders.", "The ground state's moments on uranium are the spins alone, without the orbital moments that spin–orbit coupling brings. The real moments on uranium, and their order, may be quite different, or they may vanish.", "r²SCAN puts the filled 5f levels of uranium too high and the empty ones too low, which can close a gap, and then makes its magnetic order unreliable.", "r²SCAN can give a metal moments that are too large, or that the real one lacks, and can choose the wrong order."], "caution": "The crystal's structure or ground state is in some doubt; see the notes after the results.", "values": {"mean_charges_e": {"U": 1.93, "Zr": 2.15, "S": -1.2}, "charges_of_unlike_sites_e": {"S1": -1.25, "S2": -1.24, "S3": -1.22, "S4": -1.16}, "mean_basin_volumes_Å3": {"U": 20.1, "Zr": 12.6, "S": 23.3}}, "structure": {"cell": {"a": 11.658, "b": 7.863, "c": 7.397}, "sites": [["U", "8d", 0.1783, 0.0006, 0.03], ["Zr", "4c", 0.4945, 0.25, 0.0766], ["S", "4c", 0.2075, 0.25, 0.3167], ["S", "4c", 0.3168, 0.25, 0.8401], ["S", "4c", 0.4973, 0.25, 0.4463], ["S", "8d", 0.0885, 0.0367, 0.6647]], "relaxed_in": "r²SCAN", "starting_structure": "a calculated one from the Materials Project"}, "ground_state": {"method": "r²SCAN", "program": "our DFT code", "energy_above_hull_meV_per_atom": 0, "magnetic_order": "ferromagnetic", "kind_of_order_is_decided_in_this_method": false}, "notes_on_the_results": {"notes": ["The remaining notes are on the crystal's structure and ground state.", "The magnetic order is undecided, since the lowest states are too close to rank with confidence.", "The ground state's bands, in r²SCAN, touch or overlap only slightly, and that functional can close a real gap.", "Spin–orbit coupling takes the ground state's density of states at the Fermi level from 0.09 to 0.14 per eV per atom."]}, "run_times": {"this_property": ["Our DFT code, r²SCAN single point with Bader charges (32 atoms, 160 k-points, spin-polarised): 6.1 min on 16 vCPUs (AMD EPYC)."]}}